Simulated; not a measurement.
{"material": "amorphous SiO₂/largely crystalline HfO₂ with an oxide layer of 75% Sr and 25% Li", "family": "dipole layers between amorphous silica and largely crystalline hafnia", "design": {"dopant": "Sr", "codopant": "Li", "share": 25}, "added_cations_1e14_per_cm2": {"Li": 1.81, "Sr": 5.44}, "method": "Learned potentials made this structure. NEP89 quenched the two films, and PET-MAD relaxed them, and then, with every mass set to 25 u, melted the middle of the stack at 5000 K, held it at 3200 K for 4.5 ps, cooled it to 1400 K in 9 ps and then to 100 K, and relaxed it. r²SCAN at 500 eV (PAW, Γ point, dipole correction) then relaxed it for up to 12 steps, towards 0.12 eV/Å. Atoms tagged 0 stayed where the potentials put them, and those tagged 2 moved as one body. The undoped stacks' and crystalline oxides' values were calculated beforehand in the DFT code, with the same PAW files. A threshold shift is the vacuum step of a blank, which is the same stack with a layer of HfO₂, less this stack's.", "check_against_measurements": "This method missed its check: for six elements, differences between mean shifts were 0.32 V off, where 0.25 was allowed and predicting no change gives 0.44. That supports a large change's direction, and not its size. The other quantities are unchecked. No measured shift was compared for Li. Measured with Sr alone, in other stacks: the most negative of five caps of unknown dose (Kirsch et al., Applied Physics Letters, 2008), whose shifts were 0.25 to 0.6 V in size (Sivasubramani et al., VLSI Symposium 2007).", "limits": "There is no silicon channel, gate metal or fixed charge, and the layer was put at the interface by hand. The potentials have no explicit long-range electrostatics. PET-MAD's energies favour large dipoles more than r²SCAN's do, so it probably exaggerates differences between layers. The slab's free faces can set its gap. The melt's height is fixed by an assumed volume for each oxide, which the added thickness mostly repeats.", "note": "This is one small glass. Its step scatters from glass to glass by 0.6 to 1.2 V, depending on the layer, so only the mean of many is a prediction. A state's shares are as the DFT code divides it among the atoms, and another division would give other shares.", "zero_of_the_shifts": "The blank only adds HfO₂ to HfO₂, which should shift nothing, yet its vacuum step lies 0.26 ± 0.05 V from that of the stack with no layer, for an unknown cause. So the zero of these shifts is unsure by about that much, and those from the blank were mostly more negative than the measured ones.", "threshold_shift_of_all_cells_V": {"mean": -1.219, "standard_error": 0.075, "cells": 128, "mean_from_the_stack_with_no_layer": -0.954}, "r2SCAN": {"vacuum_step_hafnia_less_silica_eV": -0.46, "slab_gap_eV": 4.132, "highest_filled_state_shares": {"Si": 0.06, "O": 0.94, "Hf": 0.0, "Li": 0.0, "Sr": 0.0}, "lowest_empty_state_shares": {"Si": 0.02, "O": 0.42, "Hf": 0.56, "Li": 0.0, "Sr": 0.01}, "threshold_shift_V": -1.373, "largest_force_left_eV_per_angstrom": 0.116, "dopants": {"Li": {"effective_coordination_number": 3.27, "oxygen_bond_angstrom": 1.879, "share_of_its_oxygens_on_Si": 0.86, "share_of_its_oxygens_on_Hf": 0.43}, "Sr": {"effective_coordination_number": 5.29, "oxygen_bond_angstrom": 2.511, "share_of_its_oxygens_on_Si": 0.72, "share_of_its_oxygens_on_Hf": 0.45}}, "Si_O_Si_bridges": 39, "oxygens_on_one_Si": 18, "O_O_bonds": 0}, "structure_from_the_learned_potentials": {"cell_angstrom": [10.5, 10.5, 29.0], "elements": "Si O O O O Si O Si O O O O O O O O Si O O O O Si Si O Si Si Si Si O O O O O O O O O Si O O O Si Si O O O Si O Si Si Si Si O O Si O O O O O O O Si Si O O Si Si O Si O O Hf O O O Hf O O Hf O Hf Hf Hf O O O Hf Hf Hf O O O O O O O O O O O Hf O Hf Hf O O O Hf Hf O Hf O Hf O O O O O Hf Hf O O O O O Hf O O O O Hf Hf O Hf O O O O O O O Hf Hf Li Sr Sr O Sr O O O Li Sr O O O Sr Sr", "tags": "111110011001101000000000011101110111111111001001100110110110101100000001212111111121211212121212122122221121111111212222212221112212211122221222111111111111111", "positions_angstrom": [[1.276, 10.165, 13.477], [6.426, 6.257, 16.72], [7.04, 2.702, 16.146], [1.726, 5.649, 9.856], [4.102, 10.499, 10.597], [8.188, 0.898, 6.997], [1.486, 5.811, 5.348], [4.139, 9.616, 12.033], [1.614, 6.064, 12.434], [5.612, 6.841, 7.344], [10.018, 4.666, 8.607], [8.237, 3.539, 10.3], [7.62, 6.571, 14.533], [2.063, 1.444, 7.968], [8.551, 9.362, 10.772], [3.98, 1.221, 6.019], [5.26, 0.381, 6.59], [0.76, 6.857, 7.663], [5.217, 0.581, 8.19], [10.128, 4.132, 6.101], [8.543, 2.496, 7.323], [6.962, 6.324, 8.143], [1.515, 7.2, 6.257], [6.756, 0.891, 6.185], [4.861, 9.972, 9.298], [1.716, 4.935, 11.343], [9.749, 2.832, 10.555], [8.009, 1.515, 15.542], [9.312, 0.175, 6.022], [5.771, 3.651, 11.483], [7.522, 5.555, 11.949], [3.146, 4.149, 11.394], [3.102, 7.544, 6.47], [10.448, 7.642, 10.57], [4.156, 8.066, 11.664], [1.375, 1.337, 13.649], [6.278, 9.451, 9.886], [2.493, 2.478, 14.231], [1.454, 10.426, 10.168], [10.324, 1.872, 9.384], [6.561, 5.46, 9.499], [6.628, 7.42, 15.591], [1.259, 4.335, 6.061], [4.125, 8.691, 8.605], [5.27, 10.232, 12.937], [7.865, 5.227, 7.277], [2.407, 1.551, 6.337], [9.073, 7.57, 12.814], [8.39, 6.128, 13.178], [0.943, 5.465, 8.484], [9.067, 4.085, 7.356], [7.77, 9.162, 9.337], [1.509, 3.736, 13.903], [0.387, 9.993, 7.887], [9.737, 8.528, 11.622], [1.188, 9.491, 14.92], [1.448, 0.438, 5.641], [10.486, 9.663, 12.579], [4.641, 4.992, 13.57], [7.754, 7.709, 8.576], [9.367, 2.035, 11.948], [8.077, 10.421, 8.342], [7.004, 4.549, 10.791], [4.372, 3.901, 12.444], [0.643, 8.482, 5.704], [5.111, 9.277, 6.265], [0.287, 9.986, 6.264], [4.492, 8.036, 7.149], [2.027, 2.975, 5.604], [0.948, 0.635, 8.888], [1.867, 4.512, 7.564], [0.405, 3.848, 11.249], [8.506, 9.629, 22.114], [7.374, 0.608, 14.423], [4.625, 9.622, 23.6], [0.427, 7.756, 17.541], [10.412, 0.863, 19.541], [5.665, 9.217, 18.671], [9.478, 4.979, 13.605], [1.8, 6.143, 17.508], [2.818, 2.494, 15.794], [4.373, 7.812, 19.446], [0.671, 0.867, 23.211], [7.491, 9.658, 18.081], [7.39, 0.88, 21.831], [5.801, 6.303, 19.536], [5.308, 7.987, 14.948], [5.922, 0.875, 23.224], [7.432, 5.921, 18.473], [3.263, 6.113, 22.12], [3.517, 9.597, 20.035], [1.816, 9.615, 23.638], [6.497, 1.101, 18.855], [4.625, 6.116, 23.602], [3.27, 7.536, 17.835], [1.817, 6.112, 23.639], [8.357, 0.796, 17.032], [7.07, 6.128, 23.652], [1.82, 2.614, 23.638], [8.757, 6.002, 20.053], [4.675, 4.372, 21.636], [0.673, 7.866, 23.215], [4.671, 0.87, 21.639], [0.672, 4.365, 23.214], [2.164, 2.615, 17.92], [3.45, 4.478, 17.806], [4.628, 2.624, 23.593], [8.737, 4.396, 18.014], [10.182, 3.068, 13.479], [10.118, 7.867, 19.414], [0.727, 6.137, 19.45], [4.632, 0.706, 19.451], [3.351, 6.09, 20.067], [10.256, 4.347, 19.445], [9.918, 0.879, 21.627], [3.765, 2.634, 19.899], [9.922, 7.874, 21.631], [4.675, 7.865, 21.642], [9.875, 9.629, 23.585], [5.922, 4.375, 23.226], [8.508, 6.128, 22.12], [9.364, 2.245, 15.004], [7.393, 7.877, 21.834], [7.071, 2.626, 23.646], [7.068, 9.626, 23.643], [8.71, 9.896, 19.725], [4.521, 4.539, 19.513], [6.203, 3.986, 18.512], [2.144, 0.865, 21.823], [9.876, 6.123, 23.593], [8.867, 2.483, 19.802], [8.506, 2.629, 22.115], [3.261, 9.616, 22.121], [0.746, 9.56, 19.558], [7.613, 2.625, 18.151], [8.326, 7.777, 18.331], [9.92, 4.377, 21.63], [2.148, 7.864, 21.83], [7.393, 4.382, 21.836], [2.144, 4.364, 21.825], [1.003, 2.666, 19.757], [9.878, 2.625, 23.587], [5.924, 7.872, 23.229], [3.261, 2.617, 22.116], [1.001, 5.489, 14.099], [5.056, 4.121, 15.877], [3.402, 7.13, 13.82], [3.528, 1.021, 17.897], [7.115, 0.799, 12.047], [0.894, 4.242, 17.697], [2.645, 9.727, 12.749], [1.61, 6.348, 15.584], [5.973, 9.784, 14.564], [2.05, 9.662, 17.26], [0.729, 1.188, 17.726], [3.868, 2.548, 13.314], [7.486, 8.719, 16.149], [9.91, 7.967, 15.385], [2.146, 8.172, 10.25]]}, "structure_after_r2SCAN": {"cell_angstrom": [10.5, 10.5, 29.0], "elements": "Si O O O O Si O Si O O O O O O O O Si O O O O Si Si O Si Si Si Si O O O O O O O O O Si O O O Si Si O O O Si O Si Si Si Si O O Si O O O O O O O Si Si O O Si Si O Si O O Hf O O O Hf O O Hf O Hf Hf Hf O O O Hf Hf Hf O O O O O O O O O O O Hf O Hf Hf O O O Hf Hf O Hf O Hf O O O O O Hf Hf O O O O O Hf O O O O Hf Hf O Hf O O O O O O O Hf Hf Li Sr Sr O Sr O O O Li Sr O O O Sr Sr", "tags": "111110011001101000000000011101110111111111001001100110110110101100000001212111111121211212121212122122221121111111212222212221112212211122221222111111111111111", "positions_angstrom": [[1.335, 9.983, 13.393], [6.543, 6.007, 16.581], [7.195, 2.344, 15.946], [1.771, 5.631, 9.823], [4.125, 10.46, 10.622], [8.188, 0.898, 6.997], [1.486, 5.811, 5.348], [4.226, 9.499, 12.012], [1.671, 5.968, 12.371], [5.612, 6.841, 7.344], [10.018, 4.666, 8.607], [8.277, 3.481, 10.177], [7.756, 6.342, 14.437], [2.063, 1.444, 7.968], [8.563, 9.29, 10.759], [3.98, 1.221, 6.019], [5.26, 0.381, 6.59], [0.76, 6.857, 7.663], [5.217, 0.581, 8.19], [10.128, 4.132, 6.101], [8.543, 2.496, 7.323], [6.962, 6.324, 8.143], [1.515, 7.2, 6.257], [6.756, 0.891, 6.185], [4.861, 9.972, 9.298], [1.782, 4.851, 11.268], [9.774, 2.792, 10.487], [8.236, 1.202, 15.374], [9.312, 0.175, 6.022], [5.83, 3.508, 11.326], [7.582, 5.395, 11.89], [3.215, 4.074, 11.265], [3.102, 7.544, 6.47], [10.446, 7.575, 10.402], [4.278, 7.972, 11.562], [1.46, 1.154, 13.492], [6.293, 9.467, 9.872], [2.625, 2.263, 14.043], [1.477, 10.427, 10.159], [10.318, 1.836, 9.309], [6.566, 5.436, 9.475], [6.744, 7.179, 15.47], [1.259, 4.335, 6.061], [4.125, 8.691, 8.605], [5.343, 10.112, 12.932], [7.865, 5.227, 7.277], [2.407, 1.551, 6.337], [9.164, 7.395, 12.697], [8.517, 5.946, 13.074], [0.943, 5.465, 8.484], [9.067, 4.085, 7.356], [7.78, 9.153, 9.324], [1.669, 3.552, 13.746], [0.387, 9.993, 7.887], [9.768, 8.403, 11.526], [1.214, 9.319, 14.832], [1.448, 0.438, 5.641], [10.578, 9.495, 12.46], [4.748, 4.763, 13.456], [7.754, 7.709, 8.576], [9.381, 1.977, 11.858], [8.077, 10.421, 8.342], [7.043, 4.457, 10.696], [4.44, 3.731, 12.287], [0.643, 8.482, 5.704], [5.111, 9.277, 6.265], [0.287, 9.986, 6.264], [4.492, 8.036, 7.149], [2.027, 2.975, 5.604], [0.948, 0.635, 8.888], [1.867, 4.512, 7.564], [0.479, 3.757, 11.159], [8.732, 9.28, 21.903], [7.671, 0.278, 14.231], [4.852, 9.273, 23.39], [0.68, 7.456, 17.391], [10.635, 0.535, 19.344], [5.892, 8.886, 18.505], [9.61, 4.802, 13.491], [2.034, 5.821, 17.363], [3.014, 2.221, 15.584], [4.605, 7.47, 19.254], [0.898, 0.518, 23.0], [7.696, 9.361, 17.915], [7.617, 0.531, 21.62], [6.03, 5.955, 19.372], [5.445, 7.761, 14.802], [6.149, 0.526, 23.014], [7.639, 5.605, 18.277], [3.49, 5.764, 21.909], [3.73, 9.255, 19.813], [2.043, 9.266, 23.428], [6.725, 0.77, 18.663], [4.852, 5.767, 23.391], [3.526, 7.202, 17.633], [2.044, 5.763, 23.428], [8.598, 0.491, 16.857], [7.297, 5.779, 23.442], [2.047, 2.264, 23.427], [8.965, 5.667, 19.838], [4.902, 4.023, 21.426], [0.9, 7.516, 23.005], [4.898, 0.521, 21.428], [0.899, 4.016, 23.004], [2.381, 2.291, 17.748], [3.662, 4.156, 17.617], [4.855, 2.275, 23.383], [8.936, 4.076, 17.787], [10.323, 2.892, 13.374], [10.323, 7.551, 19.222], [0.933, 5.801, 19.256], [4.85, 0.362, 19.243], [3.565, 5.746, 19.848], [10.458, 4.017, 19.231], [10.145, 0.53, 21.416], [3.979, 2.291, 19.69], [10.149, 7.524, 21.421], [4.902, 7.515, 21.431], [10.102, 9.279, 23.374], [6.148, 4.026, 23.016], [8.735, 5.779, 21.909], [9.554, 2.029, 14.889], [7.62, 7.527, 21.624], [7.298, 2.277, 23.436], [7.294, 9.277, 23.433], [8.935, 9.515, 19.546], [4.744, 4.202, 19.32], [6.41, 3.669, 18.287], [2.371, 0.516, 21.612], [10.103, 5.774, 23.382], [9.081, 2.154, 19.585], [8.733, 2.28, 21.905], [3.488, 9.267, 21.911], [0.966, 9.241, 19.376], [7.816, 2.312, 17.953], [8.566, 7.444, 18.073], [10.146, 4.028, 21.42], [2.375, 7.514, 21.619], [7.62, 4.033, 21.625], [2.371, 4.015, 21.614], [1.224, 2.336, 19.56], [10.105, 2.276, 23.376], [6.151, 7.523, 23.018], [3.488, 2.267, 21.906], [1.138, 5.292, 14.006], [5.237, 3.829, 15.72], [3.553, 6.906, 13.7], [3.775, 0.705, 17.677], [7.143, 0.71, 11.954], [1.105, 3.913, 17.498], [2.721, 9.519, 12.708], [1.827, 6.096, 15.448], [6.194, 9.531, 14.445], [2.298, 9.33, 17.087], [0.973, 0.853, 17.533], [3.953, 2.334, 13.06], [7.6, 8.484, 15.998], [10.05, 7.691, 15.331], [2.17, 8.16, 10.266]]}, "run_times": ["melt and quench of 2 cells with the learned potential PET-MAD, 64 runs (159 atoms): 2,457 to 6,247 s each on 4 vCPUs (AMD EPYC, Intel Xeon).", "r²SCAN relaxation, 128 runs (159 atoms): 148 to 805 s each on 16 vCPUs (AMD EPYC, Intel Xeon).", "HSE06 single point, 4 runs (159 atoms): 485 to 818 s each on 16 vCPUs (AMD EPYC, Intel Xeon)."]}